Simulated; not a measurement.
{"formula": "Ag3VCl2F6", "space_group": "C2/m", "property": "effective masses", "method": {"name": "r²SCAN without spin–orbit coupling or phonons, as the bare bands' conductivity masses, averaged over each edge's carriers at 300 K", "program": "The DFT code and BoltzTraP2 26.3.1"}, "notes": ["A carrier's mass is the harmonic mean over directions.", "The distance to the next band is the least at one k-point, among the states within 0.1 eV of the edge.", "Coordinates of k are in the reciprocal axes of the conventional cell.", "The remaining notes are on the crystal's structure and ground state.", "r²SCAN puts Cu's and Ag's filled d levels too high, so such a compound's gap is typically 1 to 2 eV too narrow, and can close."], "caution": "Some of these results are doubtful; see the notes after them.", "values": {"electron_mass_mₑ": 17, "electron_masses_by_direction_mₑ": {"at 5° from c": 14, "along b": 16, "at 5° from the normal to the bc plane": 22}, "electron_density_of_states_mass_mₑ": 18, "effective_density_of_conduction_states_at_300_K_per_cm3": 1.9e+21, "conduction_bottom_at": "zone-boundary point k = (1, 0, −0.5)", "distance_to_the_next_conduction_band_eV": 0.0, "hole_mass_mₑ": 1.2, "hole_masses_by_direction_mₑ": {"along b": 0.89, "at 22° from [101]": 1.2, "at 29° from [10−1]": 1.9}, "hole_density_of_states_mass_mₑ": 1.2, "effective_density_of_valence_states_at_300_K_per_cm3": 3.3e+19, "valence_top_at": "zone-boundary point k = (1, 0, −0.5)", "distance_to_the_next_valence_band_eV": 0.07}, "structure": {"cell": {"a": 13.177, "b": 6.646, "c": 4.578, "beta": 90.29}, "sites": [["Ag", "2a", 0, 0, 0], ["Ag", "4f", 0.25, 0.25, 0.5], ["V", "2d", 0, 0.5, 0.5], ["Cl", "4i", 0.1848, 0, 0.1505], ["F", "4i", 0.3911, 0, 0.7316], ["F", "8j", 0.0599, 0.3072, 0.7154]], "relaxed_in": "r²SCAN", "starting_structure": "a calculated one from the Alexandria database"}, "ground_state": {"method": "r²SCAN", "program": "dft", "energy_above_hull_meV_per_atom": 0, "magnetic_order": "none"}, "notes_on_the_results": {"notes": ["The gap of these bands, 0.60 eV, is well under HSE06's with spin–orbit coupling, 1.22, so their edges may be other states than the real ones, or have other shapes."], "on_the_method": {"known_error": "We have no test on bands as narrow as its electrons', whose masses depend strongly on the functional, and whose real carriers often hop as small polarons."}}, "run_times": {"this_property": ["r²SCAN single point with band energies, 5 runs (12 atoms, 120 k-points): from 8 s (bands at 320 k-points) to 27 s (bands at 283 k-points) on 16 vCPUs, summing to 76 s.", "BoltzTraP2, band interpolation and Boltzmann transport (12 atoms, 6 bands, 501 irreducible k-points): 6 s on 4 vCPUs (AMD EPYC).", "Together these used 21 vCPU-minutes."]}}